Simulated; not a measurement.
{"formula": "CrFe2Pd6", "space_group": "Fmmm", "property": "relaxed structure and formation energy", "method": {"name": "r²SCAN", "program": "dft", "known_error": "On magnetic metals in our tests, it missed measured formation enthalpies by 0.08 eV per atom and volumes by 2% on average. Its competing phases and elements may have used any of our builds. Put on one zero, their energies agreed within 0.13 meV per atom in nine of ten, but about one magnetic run in fifty ended in another state."}, "notes": ["A learned potential took the relaxation's first steps, and DFT finished it. No distortion of lower symmetry was looked for, except any that an order of spins or orbitals brings, so the crystal may be unstable against one.", "The hull is built from a list of measured and predicted phases of these elements, in the same method. Most of those were relaxed by a learned potential and then loosely by DFT, which in a few left the potential's cell as it was.", "In our tests the cohesive energies of 22 transition metals missed by 0.4 eV per atom on average, and a compound carries its elements' errors in proportion.", "The states at the Fermi level are averaged over about 0.1 eV.", "A label such as Pd1 counts that element's sites, in the structure's order.", "Our list of phases has no other structure of this formula, so none was compared.", "r²SCAN puts the magnetic metals Cr, Fe and Co too low in energy beside many of their compounds, so one that has been made can seem unstable, most of all where that element is among its competing phases. In our tests, the formation energies of CoSb, Co₂P, Zr₂Co, HfCo₂, FeGe, FeSi and Cr₃Si lay about 0.1 to 0.2 eV per atom above measured ones, but those of Pt's alloys with Cr or Fe (CrPt₃, FePt, FePt₃ and Fe₃Pt) lay about as far below.", "r²SCAN can give a metal moments that are too large, or that the real one lacks, and can choose the wrong order."], "structure": {"cell": {"a": 3.975, "b": 10.888, "c": 11.93}, "sites": [["Cr", "4a", 0, 0, 0], ["Fe", "8i", 0, 0, 0.3388], ["Pd", "8h", 0, 0.3391, 0], ["Pd", "16m", 0, 0.1546, 0.1692]], "relaxed_in": "r²SCAN", "before_relaxation": {"source": "a calculated one from the Alexandria database", "space_group": "Fmmm", "cell": {"a": 3.92, "b": 11.296, "c": 11.777}, "sites": [["Cr", "4a", 0, 0, 0], ["Fe", "8i", 0, 0, 0.3357], ["Pd", "8h", 0, 0.3404, 0], ["Pd", "16m", 0, 0.1568, 0.1678]]}}, "values": {"formation_energy_eV_per_atom": -0.173, "energy_above_hull_meV_per_atom": 0, "cohesive_energy_eV_per_atom": 4.33, "band_gap_eV": 0.0, "states_at_fermi_level_per_eV_per_atom": 0.6, "unenhanced_sommerfeld_coefficient_mJ_per_K2_per_mol_of_atoms": 1.42, "density_g_per_cm3": 10.32, "volume_Å3_per_atom": 14.34, "magnetic_order": "ferrimagnetic", "kind_of_order_is_decided_in_this_method": true, "net_moment_μB_per_formula_unit": 4.49, "dimensions_of_bonding": 3, "is_polar": false, "nearest_neighbours_Å": {"Fe–Pd": 2.6, "Cr–Pd": 2.63}, "neighbours": {"Cr": "8 Pd (4 at 2.63 and 4 at 2.65 Å) and 4 Fe at 2.77 Å [cuboctahedron]", "Fe": "8 Pd (2 at 2.60, 4 at 2.61 and 2 at 2.63 Å), 2 Cr at 2.77 Å and 2 Fe at 2.91 Å [cuboctahedron]", "Pd1": "2 Fe at 2.60 Å, 2 Cr at 2.65 Å and 8 Pd (2 at 2.78, 4 at 2.83 and 2 at 2.85 Å) [cuboctahedron]", "Pd2": "3 Fe (2 at 2.61 and 1 at 2.63 Å), 1 Cr at 2.63 Å and 8 Pd at 2.77 to 2.87 Å [cuboctahedron]"}, "shortest_distances_of_other_pairs_Å": {"Cr–Cr": 3.98}, "lowest_mixture_of_other_formulas": [{"formula": "FePd2", "space_group": "I4/mmm", "share_of_atoms": 0.667, "formation_energy_eV_per_atom": -0.161, "structure_is_from": "Alexandria"}, {"formula": "Cr3Pd7", "space_group": "C2/m", "share_of_atoms": 0.278, "formation_energy_eV_per_atom": -0.159, "structure_is_from": "Alexandria"}, {"formula": "CrPd", "space_group": "P4/mmm", "share_of_atoms": 0.056, "formation_energy_eV_per_atom": -0.149, "structure_is_by_analogy": true}], "energy_above_that_mixture_meV_per_atom": -13}, "notes_on_the_results": {"notes": ["The formation energy is relative to antiferromagnetic bcc Cr, ferromagnetic bcc Fe and fcc Pd (ferromagnetic in r²SCAN, unlike the real metal; the moments lower that metal by about 10 meV per Pd atom).", "The relaxed crystal is itself among the listed phases, one from Alexandria."]}, "run_times": {"relaxation_and_ground_state": ["The learned potential PET-OMat, first guess at the structure, which DFT may not use (9 atoms): 9 s on 4 vCPUs (AMD EPYC).", "r²SCAN single point, 10 runs (9 atoms, spin-polarised): from 12 s (81 k-points) to 39 s (375 k-points, light settings) on 4 vCPUs (AMD EPYC), summing to 4.2 min.", "r²SCAN single point, 14 runs (spin-polarised): from 9 s to 32 s (both of those: 18 atoms, 180 k-points, light settings) on 16 vCPUs (AMD EPYC), summing to 3.8 min.", "r²SCAN relaxation, 6 runs (spin-polarised): from 22 s (9 atoms, 375 k-points, 6 steps) to 31 s (18 atoms, 180 k-points, 6 steps) on 16 vCPUs (AMD EPYC), summing to 2.8 min.", "r²SCAN single point with band energies (9 atoms, 648 k-points, bands at 259 k-points, spin-polarised): 27 s on 16 vCPUs (AMD EPYC).", "Together these used 2.2 vCPU-hours."]}}